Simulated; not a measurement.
{"formula": "AgNpO4", "space_group": "P2_1/c", "property": "electric field gradients and quadrupole couplings", "method": {"name": "r²SCAN", "program": "dft", "known_error": "In our tests on 74 crystals, 83 quadrupole couplings of various elements lay typically 10% from the measured ones, and within 25% four times in five, though small ones can be far off."}, "notes": ["The gradients are for atoms at rest. Vzz is the tensor's principal value of largest size. A coupling is the size of eQVzz/h, for the isotope's tabulated quadrupole moment Q (Stone, IAEA, INDC(NDS)-0833, 2021). A site's number counts its element's sites in the structure's order.", "Spin–orbit coupling is left out, which can move the gradients at and beside Np. In our tests it moved some heavy elements' by next to nothing, and Bi's in Bi₂Se₃ by over half.", "The remaining notes are on the crystal's structure and ground state.", "Where empty 5f levels set the gap, that in r²SCAN can be far narrower than a hybrid functional's, and we haven't tested it against measurement.", "With spin–orbit coupling a gap in r²SCAN is usually too narrow, so it needn't be nearer the real one than the gap without."], "values": {"sites": {"Ag": {"Vzz_1e21_V_per_m2": 8.76, "asymmetry": 0.25}, "Np": {"Vzz_1e21_V_per_m2": null}, "O1": {"Vzz_1e21_V_per_m2": 4.25, "asymmetry": 0.1, "Vzz_axis": "towards a neighbouring Np", "isotope": "17O", "quadrupole_coupling_size_MHz": 2.63, "highest_NQR_line_MHz": 0.788}, "O2": {"Vzz_1e21_V_per_m2": 3.32, "asymmetry": 0.48, "Vzz_axis": "towards a neighbouring Np", "isotope": "17O", "quadrupole_coupling_size_MHz": 2.06, "highest_NQR_line_MHz": 0.593}}}, "structure": {"cell": {"a": 5.855, "b": 5.349, "c": 6.024, "beta": 108.16}, "sites": [["Ag", "2a", 0, 0, 0], ["Np", "2d", 0.5, 0, 0.5], ["O", "4e", 0.209, 0.1603, 0.4342], ["O", "4e", 0.3695, 0.6977, 0.7081]], "relaxed_in": "r²SCAN", "starting_structure": "a calculated one from the Alexandria database"}, "ground_state": {"method": "r²SCAN", "program": "dft", "energy_above_hull_meV_per_atom": 29, "magnetic_order": "none"}, "notes_on_the_results": {"notes": ["In 10²¹ V/m², Vzz comes out as +67.4 (asymmetry 0.19) at Np. That isn't given as a value, since the f shell may be partly filled, and this calculation can't be relied on for which of its orbitals are filled.", "By Löwdin's projections, O1's p orbital along the axis of Vzz holds 1.46 electrons, and the two across it 1.57 each on average; O2's p orbital along the axis of Vzz holds 1.48 electrons, and the two across it 1.61 each on average. These counts move charge from anions to cations, so they compare only between sites with like neighbours, and to about 0.03 electron. In our tests an imbalance of under 0.2 electron followed the gradient poorly."]}, "run_times": {"this_property": ["r²SCAN single point with electric field gradients (12 atoms, 252 k-points): 92 s on 4 vCPUs (Intel Xeon).", "r²SCAN single point (12 atoms, 252 k-points): 96 s on 4 vCPUs (Intel Xeon).", "Together these used 13 vCPU-minutes."]}}